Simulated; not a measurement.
{"property": "formation energy and charge levels of a defect in a 2D semiconductor or insulator", "host": "monolayer PtS₂ (1T)", "formula": "PtS2", "defect": "Ir on a site of Pt beside a vacancy on a site of S", "symbol": "Ir_Pt–v_S", "series": ["Atoms on a site of Pt, beside a vacancy on a site of S, in monolayer PtS₂, with what is put in changing", "Monolayers with Ir on the site of a cation beside a vacancy on the site of an anion, with the host changing"], "method": "Plane-wave PAW DFT in our DFT code, on a free-standing monolayer that repeats only in its plane, with no symmetry and no vibrations. r²SCAN+rVV10 made 64 rough relaxations in a cell of 36 sites at one k-point, from different sites, remade bonds, random moves and net spins, and from the lowest neutral shapes among 120 relaxations in the learned potential PET-MAD and in another. r²SCAN+rVV10 relaxed the lowest few at each charge in the main cell of 75 sites at Γ, and HSE06, which has no dispersion here, relaxed the lowest few of those, and each charge's shape at the next. r²SCAN+rVV10 also tried HSE06's lowest. rev-vdW-DF2 relaxed only r²SCAN+rVV10's lowest, or failing that HSE06's. Each of these three functionals has its own lattice, which is held. Forces were brought under 0.025 eV/Å. The charges from −2 to +2 were tried. The screened hybrid is a single point on HSE06's structure. It is r²SCAN with a share of exact exchange that follows the sheet's calculated screening, from 7% at short range to 100% at long range. Spin–orbit coupling is only in the values that name it, which are single points with any moment along the normal. Each listed charge's lowest state in the main cell was tested by our DFT code's search for lower electronic states. A charged cell is corrected to a lone defect by our own form of the dielectric-slab correction (after Komsa and others, Phys. Rev. X 4, 031044), with r²SCAN+rVV10's static polarisabilities and the far atoms' potentials.", "lab_check_and_known_error": "This kind missed its lab check for levels, sites and ionisation energies, and passed it for the type of doping. The levels were measured by tunnelling in Mo and W dichalcogenides on substrates, while these sheets are free, and are themselves uncertain by 0.1 to 0.35 eV. With spin–orbit shifts added, HSE06's one-electron levels missed 21 measured depths by 0.30 eV on average (14% of the gap, against a mark of 10%), mostly by being shallower, and ordered 87% of clearly different pairs rightly. Its charge transition levels missed 12 by 0.29 eV (15%), the screened hybrid's by 0.27 (14%), and both ordered only 55% rightly. HSE06 had the measured type of doping in 24 of 26 cases, and the site, shape or spin in 10 of 14, some of them measured on thicker crystals, and two hosts' ionisation energies missed by 3% on average. Before doubtful measurements were set aside those were 25 of 29, 10 of 15 and, for three hosts, 6%. No formation energy was checked against a measurement. In r²SCAN+rVV10, and mostly in Mo and W dichalcogenides, a cell about twice as large moved formation energies and levels by 0.02 eV on average (under 1% of the mean energy or gap), though a shallow carrier's can move by 0.2. In that functional VASP repeated 49 formation energies to 0.02 eV on average (0.7% of their mean size), and 99 levels to under 0.01 eV (0.3% of the gap). In 59 cases from across this kind, a search with three times the starts found an HSE06 state that was over 0.1 eV lower (4% of a typical gap) at 10 of 195 charges, by up to 0.85 eV, though at none in a Mo or W dichalcogenide.", "definitions": "A defect counts as named while its guests stay near their sites and no other atom leaves its own by most of a bond. Other defects of the same atoms, such as swaps, weren't searched in full. Charge transition levels are thermodynamic, between the lowest shapes and spins found at each charge, and include the weakly screened energy of charging a sheet in vacuum. Of the band gaps, only the screened hybrid's and G₀W₀'s have that energy too, so a level just beyond another method's edge (a negative depth) can be inside a free sheet's gap. The screened hybrid's depths can be a few tenths of an eV too large, as its gap is mostly wider than G₀W₀'s and lacks spin–orbit coupling. A substrate or a dielectric would narrow the gap, and make donors and acceptors shallower. A carrier spreads over the cell if its mean weight on the outer half of the atoms is over 60% of that on all. A charge that is only such a carrier isn't counted, and a method that doesn't hold a charge has no value for its levels. A defect that is positive at mid-gap acts as a donor, and one that is negative as an acceptor, while a neutral one may still be a deep trap. There two charges are given where a level lies within 0.1 eV, and a neutral defect's spread carrier counts as given up. The screening length is 2π times the in-plane polarisability. One-electron levels are Kohn–Sham eigenvalues above that method's valence band, aligned by the far atoms with no charge correction. They're among the ten bands on either side of the last filled one, less those that spread over the cell. Without spin or spin–orbit coupling each holds two electrons. HSE06's solid reservoirs have r²SCAN+rVV10's cells, which are scaled to its own minimum unless they hold layers, chains or molecules. In a limit that is rich in one of the host's elements, the monolayer sets the other's, and no further compound is considered. A method in which the monolayer is unstable against its elements has no such limits. Heights count from the bent sheet, and nearest atoms are in Å from the defect's middle, with z along the normal. Moments are Hirshfeld's. A small v is a vacancy.", "notes": ["HSE06 suits metals poorly, so its formation energies that rest on metallic Pt are less sure, though the levels don't rest on that. In HSE06, r²SCAN+rVV10 and rev-vdW-DF2 that metal has a cohesion of about 4.9, 6.1 and 5.9 eV an atom.", "HSE06 suits metals poorly, so its formation energies that rest on metallic Ir are less sure, though the levels don't rest on that. In HSE06, r²SCAN+rVV10 and rev-vdW-DF2 that metal has a cohesion of about 6.4, 7.6 and 7.7 eV an atom.", "In HSE06 the level to the charge +2 lies well inside the valence band, and isn't listed."], "host_values": {"lattice_constants_Å": {"HSE06": [3.525], "r²SCAN+rVV10": [3.524], "rev-vdW-DF2": [3.551]}, "bonds_in_HSE06_Å": {"Pt–S": [2.38]}, "band_gap_eV": {"HSE06": 2.69, "screened hybrid": 3.16, "r²SCAN+rVV10": 2.06, "rev-vdW-DF2": 1.76, "r²SCAN+rVV10 with spin–orbit coupling": 2.02, "G₀W₀ from r²SCAN, on HSE06's structure": 3.03}, "valence_band_from_the_vacuum_eV": {"HSE06": -7.02, "screened hybrid": -7.26, "r²SCAN+rVV10": -6.68, "rev-vdW-DF2": -6.56, "r²SCAN+rVV10 with spin–orbit coupling": -6.6}, "static_screening_length_in_r²SCAN+rVV10_Å": 37.1, "carriers_trapped_by_the_perfect_sheet": {"about": "In the same cells and methods, the sheet with no defect was searched for a pair of holes or of electrons that traps itself, from joined atoms and broken bonds, and in HSE06 for a single carrier, from a few distortions. A positive depth means that they are lower trapped than in the band, and a negative one that the state is metastable. No barrier to trapping was calculated, and none of this was checked against a measurement.", "states": [{"carriers": "an electron", "structure_in_HSE06": "No bond is made or broken. The largest moment is 0.37 μB, on Pt.", "transition": "(0/-1)", "below_the_conduction_band_eV": {"HSE06": -0.29, "screened hybrid": 0.0}}, {"carriers": "a hole", "structure_in_HSE06": "No bond is made or broken. The largest moment is 0.27 μB, on S.", "transition": "(+1/0)", "above_the_valence_band_eV": {"HSE06": -0.38}}]}, "formation_energy_eV_per_formula_unit": {"HSE06": -1.43, "r²SCAN+rVV10": -1.1, "rev-vdW-DF2": -0.99}}, "formation_energy_when_neutral_eV": {"from fcc Ir, fcc Pt and α-S": {"HSE06": 2.33, "r²SCAN+rVV10": 2.51, "rev-vdW-DF2": 2.37}, "on the two limits": "They are lower bounds, since a guest's own compounds with the host's elements may form first, which can raise them by several eV.", "Pt-rich, with Ir from fcc Ir": {"HSE06": 1.61, "r²SCAN+rVV10": 1.96, "rev-vdW-DF2": 1.87}, "S-rich, with Ir from fcc Ir": {"HSE06": 0.89, "r²SCAN+rVV10": 1.41, "rev-vdW-DF2": 1.38}}, "energy_to_part_it_into_its_two_neutral_defects_eV": {"HSE06": 0.43, "r²SCAN+rVV10": 0.22, "rev-vdW-DF2": 0.18}, "charge_with_the_Fermi_level_at_mid_gap": {"HSE06": "0", "screened hybrid": "0", "r²SCAN+rVV10": "0", "rev-vdW-DF2": "0"}, "charges_stable_within_the_gap": {"HSE06": [1, 0, -1], "screened hybrid": [1, 0, -1]}, "charge_transition_levels": [{"transition": "(+1/0)", "from_the_vacuum_eV": {"HSE06": -6.59, "screened hybrid": -6.62, "r²SCAN+rVV10": -6.55, "rev-vdW-DF2": -6.48, "r²SCAN+rVV10 with spin–orbit coupling": -6.52}, "above_the_valence_band_eV": {"HSE06": 0.43, "screened hybrid": 0.65, "r²SCAN+rVV10": 0.12, "rev-vdW-DF2": 0.08, "r²SCAN+rVV10 with spin–orbit coupling": 0.08}, "below_the_conduction_band_eV": {"HSE06": 2.26, "screened hybrid": 2.52, "r²SCAN+rVV10": 1.94, "rev-vdW-DF2": 1.68, "r²SCAN+rVV10 with spin–orbit coupling": 1.93}}, {"transition": "(0/-1)", "from_the_vacuum_eV": {"HSE06": -5.46, "screened hybrid": -5.51, "r²SCAN+rVV10": -5.49, "rev-vdW-DF2": -5.52, "r²SCAN+rVV10 with spin–orbit coupling": -5.46}, "above_the_valence_band_eV": {"HSE06": 1.55, "screened hybrid": 1.76, "r²SCAN+rVV10": 1.19, "rev-vdW-DF2": 1.05, "r²SCAN+rVV10 with spin–orbit coupling": 1.13}, "below_the_conduction_band_eV": {"HSE06": 1.14, "screened hybrid": 1.4, "r²SCAN+rVV10": 0.88, "rev-vdW-DF2": 0.71, "r²SCAN+rVV10 with spin–orbit coupling": 0.88}}, {"transition": "(-1/-2)", "from_the_vacuum_eV": {"HSE06": -3.92, "screened hybrid": -3.92, "r²SCAN+rVV10": -3.84, "rev-vdW-DF2": -3.86, "r²SCAN+rVV10 with spin–orbit coupling": -3.81}, "above_the_valence_band_eV": {"HSE06": 3.1, "screened hybrid": 3.34, "r²SCAN+rVV10": 2.84, "rev-vdW-DF2": 2.7, "r²SCAN+rVV10 with spin–orbit coupling": 2.79}, "below_the_conduction_band_eV": {"HSE06": -0.41, "screened hybrid": -0.18, "r²SCAN+rVV10": -0.77, "rev-vdW-DF2": -0.94, "r²SCAN+rVV10 with spin–orbit coupling": -0.77}, "notes_on_the_results": {"caution": ["In HSE06 and the screened hybrid the perfect sheet's own level for trapped electrons is deeper than this one or within 0.2 eV of it, so in this step the defect holds them little better, if at all."]}}], "agreement_of_the_methods": "HSE06, r²SCAN+rVV10 and rev-vdW-DF2 agree on the sign of the formation energy from the elements, and span 0.18 eV, or 7% of the largest. HSE06, screened hybrid, r²SCAN+rVV10 and rev-vdW-DF2 agree on its charge at mid-gap. From the vacuum, the 4 functionals' (+1/0) levels span 0.14 eV, or 5% of HSE06's gap. From the vacuum, the 4 functionals' (0/-1) levels span 0.06 eV, or 2% of HSE06's gap. From the vacuum, the 4 functionals' (-1/-2) levels span 0.08 eV, or 3% of HSE06's gap.", "states": [{"charge": 1, "method": "HSE06", "net_spin_μB": 0, "structure": "One Ir lies 0.05 Å along the normal from a site of Pt, with 5 S at 2.27, 2.33 (×2) and 2.37 (×2) Å. A site of S is empty, and around it Pt–Pt is 3.57 Å, against 3.53 Å in the perfect sheet. The two sites are 2.37 Å apart.", "Bader_charges_e": ["Ir +0.50"], "one_electron_levels_in_the_gap_eV": {"HSE06": ["0.11: filled, 65% on S, 19% on Ir, 16% on Pt", "0.18: filled, 65% on S, 20% on Ir, 15% on Pt", "0.27: filled, 50% on S, 28% on Ir, 22% on Pt", "1.02: empty, 61% on S, 33% on Pt, 7% on Ir", "2.03: empty, 52% on S, 45% on Pt"], "r²SCAN+rVV10 with spin–orbit coupling": ["0.09 (×2): filled", "0.29 (×2): filled", "0.51 (×2): empty", "1.39 (×2): empty", "1.98 (×2): empty"]}, "charge_correction_eV": 0.78, "nearest_atoms": ["Ir 0.00 -1.01 -0.05", "S 0.00 -2.99 -1.17", "S -1.77 -0.01 -1.20", "S 1.77 -0.01 -1.20", "S 1.74 -2.01 1.21", "S -1.74 -2.01 1.21", "Pt -1.78 2.03 -0.06", "Pt 1.78 2.03 -0.06", "S 0.00 3.03 -1.23", "S 3.49 1.02 1.21", "S -3.49 1.02 1.21", "S -1.75 4.04 1.21", "S 1.75 4.04 1.21", "Pt 1.76 -4.07 0.00", "Pt -1.76 -4.07 0.00", "Pt 3.53 -1.03 0.01", "Pt -3.53 -1.03 0.01"], "next_states_found": [{"higher_by_eV": {"HSE06": 0.19}, "net_spin_μB": 2, "structure": "One Ir lies 0.17 Å along the normal and 0.06 Å sideways from a site of Pt, with 5 S at 2.28 (×2), 2.32, 2.36 and 2.42 Å. A site of S is empty, and around it Pt–Pt is 3.45 Å, against 3.53 Å in the perfect sheet. The two sites are 2.38 Å apart."}]}, {"charge": 0, "method": "HSE06", "net_spin_μB": 1, "structure": "One Ir lies 0.06 Å along the normal from a site of Pt, with 5 S at 2.28, 2.33 (×2) and 2.37 (×2) Å. A site of S is empty, and around it Pt–Pt is 3.47 Å, against 3.53 Å in the perfect sheet. The two sites are 2.37 Å apart.", "largest_moments_μB": ["S 0.16", "Pt 0.16", "S 0.16", "Pt 0.15", "Ir 0.06"], "Bader_charges_e": ["Ir +0.52"], "one_electron_levels_in_the_gap_eV": {"HSE06": ["0.16: up, filled, 61% on S, 23% on Ir, 16% on Pt", "0.23: up, filled, 63% on S, 22% on Ir, 15% on Pt", "0.35: up, filled, 48% on S, 31% on Ir, 21% on Pt", "0.62: up, filled, 63% on S, 31% on Pt, 6% on Ir", "1.93: up, empty, 51% on S, 46% on Pt", "0.01: down, filled, 80% on S, 17% on Pt", "0.18: down, filled, 60% on S, 24% on Ir, 16% on Pt", "0.25: down, filled, 63% on S, 22% on Ir, 14% on Pt", "0.38: down, filled, 49% on S, 31% on Ir, 20% on Pt", "1.36: down, empty, 57% on S, 35% on Pt, 8% on Ir", "2.44: down, empty, 53% on S, 45% on Pt"], "r²SCAN+rVV10 with spin–orbit coupling": ["0.02: filled", "0.11 (×2): filled", "0.18 (×2): filled", "0.41: filled", "0.51 (×2): filled", "0.75: empty", "1.42: empty", "1.69: empty"]}, "nearest_atoms": ["Ir 0.00 -1.00 -0.07", "S 0.00 -3.00 -1.16", "S 1.74 -2.00 1.20", "S -1.74 -2.00 1.20", "S 1.76 -0.02 -1.24", "S -1.76 -0.02 -1.24", "Pt 1.73 2.01 -0.07", "Pt -1.73 2.01 -0.07", "S 0.00 3.03 -1.26", "S 3.47 1.00 1.20", "S -3.47 1.00 1.20", "S -1.73 4.03 1.20", "S 1.73 4.03 1.20", "Pt 1.75 -4.07 0.00", "Pt -1.75 -4.07 0.01", "Pt 3.52 -1.03 -0.02", "Pt -3.52 -1.03 -0.02"]}, {"charge": -1, "method": "HSE06", "net_spin_μB": 0, "structure": "One Ir lies 0.08 Å along the normal and 0.06 Å sideways from a site of Pt, with 5 S at 2.29, 2.32 (×2) and 2.39 (×2) Å. A site of S is empty, and around it Pt–Pt is 3.38 Å, against 3.53 Å in the perfect sheet. The two sites are 2.38 Å apart.", "Bader_charges_e": ["Ir +0.52"], "one_electron_levels_in_the_gap_eV": {"HSE06": ["0.01: filled, 81% on S, 18% on Pt", "0.06 (×2): filled, 77% on S, 21% on Pt", "0.23: filled, 56% on S, 28% on Ir, 16% on Pt", "0.32: filled, 60% on S, 26% on Ir, 14% on Pt", "0.48: filled, 47% on S, 33% on Ir, 20% on Pt", "0.98: filled, 59% on S, 33% on Pt, 7% on Ir", "2.34: empty, 52% on S, 46% on Pt"], "r²SCAN+rVV10 with spin–orbit coupling": ["0.12 (×2): filled", "0.20 (×2): filled", "0.29 (×2): filled", "0.63 (×2): filled", "0.75 (×2): filled", "1.74 (×2): empty"]}, "charge_correction_eV": 0.8, "nearest_atoms": ["Ir 0.00 -0.99 -0.11", "S 0.00 -3.02 -1.17", "S 1.74 -1.99 1.18", "S -1.74 -1.99 1.18", "S 1.75 -0.03 -1.29", "S -1.75 -0.03 -1.29", "Pt 1.69 1.97 -0.10", "Pt -1.69 1.97 -0.10", "S 0.00 3.01 -1.30", "S 3.45 0.98 1.17", "S -3.45 0.98 1.18", "S -1.72 4.00 1.17", "S 1.72 4.00 1.17", "Pt 1.75 -4.07 0.01", "Pt -1.75 -4.07 0.01", "Pt 3.51 -1.03 -0.05", "Pt -3.51 -1.03 -0.05"]}, {"charge": -2, "method": "HSE06", "net_spin_μB": 1, "structure": "One Ir lies 0.07 Å along the normal from a site of Pt, with 5 S at 2.27, 2.32 (×2) and 2.39 (×2) Å. A site of S is empty, and around it Pt–Pt is 3.42 Å, against 3.53 Å in the perfect sheet. The two sites are 2.37 Å apart.", "largest_moments_μB": ["Pt 0.26", "Pt 0.26", "S 0.22", "S 0.22"], "Bader_charges_e": ["Ir +0.53"], "one_electron_levels_in_the_gap_eV": {"HSE06": ["0.02: up, filled, 62% on S, 34% on Pt", "0.09: up, filled, 73% on S, 25% on Pt", "0.18 (×2): up, filled, 73% on S, 25% on Pt", "0.30: up, filled, 55% on S, 29% on Ir, 16% on Pt", "0.38: up, filled, 61% on S, 25% on Ir, 14% on Pt", "0.57: up, filled, 47% on S, 30% on Ir, 23% on Pt", "0.77: up, filled, 64% on S, 31% on Pt, 5% on Ir", "1.46: up, filled, 54% on S, 42% on Pt", "0.04: down, filled, 60% on S, 35% on Pt, 5% on Ir", "0.12: down, filled, 71% on S, 27% on Pt", "0.22 (×2): down, filled, 72% on S, 26% on Pt", "0.30: down, filled, 54% on S, 29% on Ir, 16% on Pt", "0.42: down, filled, 59% on S, 28% on Ir, 13% on Pt", "0.58: down, filled, 48% on S, 29% on Ir, 23% on Pt", "1.36: down, filled, 58% on S, 33% on Pt, 8% on Ir", "2.57: down, empty, 51% on S, 47% on Pt"], "r²SCAN+rVV10 with spin–orbit coupling": ["0.11 (×2): filled", "0.21 (×3): filled", "0.23: filled", "0.28 (×2): filled", "0.40 (×2): filled", "0.73 (×2): filled", "0.78: filled", "1.06: filled", "1.45: filled", "1.93: empty"]}, "charge_correction_eV": 3.2, "nearest_atoms": ["Ir 0.00 -1.00 -0.09", "S 0.00 -3.02 -1.14", "S 1.75 -0.03 -1.26", "S -1.75 -0.03 -1.26", "S 1.76 -1.98 1.20", "S -1.76 -1.98 1.20", "Pt -1.71 1.97 -0.08", "Pt 1.71 1.97 -0.08", "S 0.00 2.98 -1.26", "S -1.75 4.00 1.14", "S 1.75 4.00 1.14", "S 3.49 1.01 1.16", "S -3.49 1.01 1.16", "Pt 1.76 -4.06 0.03", "Pt -1.76 -4.06 0.03", "Pt 3.52 -1.02 -0.04", "Pt -3.52 -1.02 -0.04"]}], "run_times": ["r²SCAN+rVV10 single point in our DFT code (36 atoms): 13 s on 4 vCPUs (AMD EPYC).", "r²SCAN+rVV10 rough relaxations of the search, up to eight in turn, in our DFT code, 15 runs (35 atoms): 31 to 512 s each on 4 vCPUs (AMD EPYC).", "relaxations with a learned potential, and not DFT (35 atoms): 20 s on one shared H100.", "relaxations with the learned potential PET-MAD, and not DFT (35 atoms): 132 s on 16 vCPUs (AMD EPYC).", "r²SCAN+rVV10 single point in our DFT code, 7 runs (74 to 75 atoms): 20 to 43 s each on 16 vCPUs (AMD EPYC).", "r²SCAN+rVV10 relaxation in our DFT code, 7 runs (74 atoms): 37 to 86 s each on 16 vCPUs (AMD EPYC).", "HSE06 single point in our DFT code (75 atoms): 12 s on one H200.", "HSE06 relaxation in our DFT code, 3 runs (74 atoms): 16 to 17 s each on one H100.", "HSE06 relaxation in our DFT code, 7 runs (74 atoms): 14 to 23 s each on one H200.", "HSE06 search for a lower electronic state in our DFT code, 5 runs (74 atoms): 19 to 56 s each on one H200.", "r²SCAN+rVV10 search for a lower electronic state in our DFT code, 5 runs (74 atoms): 81 to 209 s each on 16 vCPUs (AMD EPYC).", "screened hybrid single point in our DFT code (75 atoms): 20 s on one H200.", "screened hybrid single point with a search for a lower electronic state in our DFT code, 5 runs (74 atoms): 35 to 69 s each on one H200.", "rev-vdW-DF2 single point in our DFT code (75 atoms): 12 s on 16 vCPUs (AMD EPYC).", "rev-vdW-DF2 relaxation with a search for a lower electronic state in our DFT code, 5 runs (74 atoms): 26 to 76 s each on 16 vCPUs (AMD EPYC).", "r²SCAN+rVV10 spin–orbit single point in our DFT code (75 atoms): 12 s on one H200.", "r²SCAN+rVV10 spin–orbit single point with a search for a lower electronic state in our DFT code, 4 runs (74 atoms): 16 to 27 s each on one H200.", "r²SCAN+rVV10 spin–orbit single point with a search for a lower electronic state in our DFT code (74 atoms): 27 s on one H100."]}